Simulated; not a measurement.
{"formula": "YCoGa", "space_group": "P-62m", "property": "magnetic ordering temperature, exchange couplings and magnons", "method": {"name": "r²SCAN linear response, with a classical Monte Carlo", "program": "The DFT code and UppASD 6.0.2"}, "notes": ["The spins are turned slightly, with all the electrons free to relax, and the energy is mapped on E = −Σ J e·e over pairs of unit vectors, so a positive J favours parallel spins.", "The model leaves out anisotropy, which can hold a collinear order against a small gain.", "The Curie–Weiss temperature is much rougher than an ordering temperature, and can have the wrong sign where couplings compete.", "A coupling's neighbours are the number of such pairs that an atom of its first site has, on average.", "An element's sites are numbered as they come in the structure.", "The remaining notes are on the crystal's structure and ground state.", "r²SCAN puts the magnetic metals Cr, Fe and Co too low in energy beside many of their compounds, so one that has been made can seem unstable, most of all where that element is among its competing phases.", "r²SCAN can give a metal moments that are too large, or that the real one lacks, and can choose the wrong order."], "caution": "Some of these results are doubtful; see the notes after them.", "structure": {"cell": {"a": 7.034, "c": 3.741}, "sites": [["Y", "3f", 0.4089, 0, 0], ["Co", "1a", 0, 0, 0], ["Co", "2d", "1/3", "2/3", 0.5], ["Ga", "3g", 0.757, 0, 0.5]], "relaxed_in": "r²SCAN", "starting_structure": "a calculated one from the Open Quantum Materials Database"}, "values": {"neel_temperature_K": null, "mean_field_temperature_K": null, "curie_weiss_temperature_K": 52, "model_keeps_the_order": false, "magnon_bandwidth_meV": null, "mean_spins_with_what_they_induce_μB": {"Co1": 0.62, "Co2": 0.78}, "chief_couplings": [{"pair": "Co1–Co1", "distance_Å": 3.74, "neighbours": 2, "spins": "parallel", "J_meV": -15.8}, {"pair": "Co1–Co1", "distance_Å": 7.48, "neighbours": 2, "spins": "parallel", "J_meV": 5.2}, {"pair": "Co2–Co2", "distance_Å": 3.74, "neighbours": 2, "spins": "parallel", "J_meV": 28.0}, {"pair": "Co2–Co2", "distance_Å": 4.06, "neighbours": 2, "spins": "opposed", "J_meV": 4.2}, {"pair": "Co2–Co2", "distance_Å": 4.06, "neighbours": 1, "spins": "parallel", "J_meV": 2.8}, {"pair": "Co2–Co2", "distance_Å": 5.52, "neighbours": 4, "spins": "opposed", "J_meV": -2.9}, {"pair": "Co2–Co2", "distance_Å": 5.52, "neighbours": 2, "spins": "parallel", "J_meV": 0.8}, {"pair": "Co2–Co2", "distance_Å": 7.48, "neighbours": 2, "spins": "parallel", "J_meV": 6.4}, {"pair": "Co1–Co2", "distance_Å": 4.47, "neighbours": 4, "spins": "opposed", "J_meV": -5.0}, {"pair": "Co1–Co2", "distance_Å": 4.47, "neighbours": 4, "spins": "opposed", "J_meV": -2.8}, {"pair": "Co1–Co2", "distance_Å": 4.47, "neighbours": 4, "spins": "parallel", "J_meV": -0.7}]}, "ground_state": {"method": "r²SCAN", "program": "dft", "energy_above_hull_meV_per_atom": 152, "magnetic_order": "antiferromagnetic"}, "notes_on_the_results": {"notes": ["In this calculation it is a metal. The moment on Y (0.24 μB) counts as induced, and not as a spin. Induced moments are by Hirshfeld's partitioning.", "All of one atom's couplings add up to: Co1 +12.9, Co2 +102 meV. In such a sum each counts as positive where it favours this order. The model fades them out between 12 and 24 Å, and each sum is of the faded ones, though the chief couplings are given whole. Pairs that the crystal's symmetry relates have different couplings in this order, which no Heisenberg model on a rigid lattice would give. One cause may be that the order strains the cell, so that the pairs' lengths differ from those listed by up to 0.06 Å. The couplings are therefore averaged, and then add up to: Co1 −10.0, Co2 +79.7 meV. In the model, parallel spins lie 24 meV per spin above this order, with the structure held.", "Cooled in UppASD, the model ends in a spiral or canted state, 9.0 meV per spin below this order. That gain is 26.5% of the cooled state's energy. In that state the Co1–Co1 pairs at 3.74 Å that are parallel in this order have a mean cosine of −1.00, and the Co1–Co2 pairs at 4.47 Å that are opposed in this order have a mean cosine of 0.00. That is for the averaged couplings. With those that were calculated, a small turn lowers this order's energy markedly, so a canted state or another order may lie lower.", "In a classical Monte Carlo (UppASD) the cooled state orders at 137 K, against 311 K in mean field. Since that state isn't the collinear order that was calculated, neither of its temperatures is given as a value. Couplings from small turns may not hold so far from the calculated order, so they suggest only that turning some spins would lower it. Moments this small change their size as they turn, which the model leaves out, so the temperatures may be wrong by a factor of two or more.", "The response is on a k-mesh of 312 points, with a smearing of 0.1 eV.", "A metal's distant couplings converge slowly. In our test on 142 metals of up to 16 atoms, by the force theorem, a k-mesh 1.5 times as fine, with the couplings faded out by 36 Å, changed the mean-field temperature by a median 1%. It changed those stiffnesses and magnon speeds that we would give as values by a median 3%, and one in ten by over 14%, and it reversed the order's stability against small turns in 9 of the metals.", "The remaining notes are on the crystal's structure and ground state.", "Another structure of this formula, one from the Materials Project in space group Pnma, lies 99 meV per atom below the crystal.", "In its magnetic order, a distortion strains the crystal by up to 1.0% and shifts atoms by up to 0.03 Å, which is averaged out in the structure that is given."]}, "run_times": {"this_property": ["r²SCAN single point (18 atoms, 60 k-points, spin-polarised, light settings): 45 s on 4 vCPUs (Intel Xeon).", "r²SCAN single point with exchange couplings (18 atoms, 312 k-points, spin-polarised): 21 min on 60 vCPUs (Intel Xeon).", "UppASD, classical Heisenberg Monte Carlo temperature scan with the model's ground state (6 spins and 3,268 couplings per cell, supercells of some thousands of spins): 9.4 min on 2 vCPUs (AMD EPYC).", "Together these used 22 vCPU-hours."]}}